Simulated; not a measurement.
{"formula": "Fe2B2O5", "space_group": "P-1", "property": "surface energy and band edges", "of": {"face": "(1 0 -2)", "termination": "O, with O at 0.22 Å and Fe2B2O at 0.61 Å beneath it as cut"}, "method": {"name": "r²SCAN+U (U = 2.5 eV on Fe) on a slab, with HSE06 for the band edges that are marked so", "program": "dft", "known_error": "Magnets with a gap are untested, and on ten faces of other crystals ionisation energies were on average 0.8 eV too low in r²SCAN and 0.4 eV off in HSE06, and up to 1.7 and 1.1 too low. No slab in those tests had a U."}, "notes": ["The slab was started in the crystal's magnetic order, and no other was tried at the face.", "The moments are sizes, for each element's outermost atoms, however deep those lie. Each is within a sphere whose radius is about 0.4 of its atom's shortest bond, so a change in that bond at the face changes the value by that alone.", "The cut breaks 11.7 Fe–O (2.07 to 2.34 Å) bonds per nm², for the two new faces together.", "The slab is bare and stoichiometric. A learned potential (PET-OMat) chose its cut and starting positions, from which r²SCAN+U relaxed it, with its middle held. A reconstruction may have been missed.", "The remaining notes are on the crystal's structure and ground state.", "In our tests on oxides, the gap in r²SCAN with a U missed measured ones by 0.5 eV on average, and was about as often too wide as too narrow.", "r²SCAN+U can choose the wrong magnetic order, or give one to a crystal that really has none."], "caution": "Some of these results are doubtful; see the notes after them.", "values": {"surface_energy_J_per_m2": 0.44, "ionisation_energy_eV": 4.9, "electron_affinity_eV": 2.03, "ionisation_energy_hse06_eV": 5.12, "electron_affinity_hse06_eV": 1.62, "gap_at_face_eV": 2.87, "tensile_surface_stress_averaged_over_directions_N_per_m": 0.4, "outer_atoms_move_out_from_slab_middle_A": {"O": -0.15}, "moment_within_spheres_of_topmost_atoms_μB": {"Fe": 3.34}, "their_moment_within_spheres_in_the_crystal_μB": {"Fe": 3.43}}, "structure": {"cell": {"a": 3.265, "b": 6.134, "c": 9.395, "alpha": 104.11, "beta": 90.67, "gamma": 91.83}, "sites": [["Fe", "2i", 0.2373, 0.3636, 0.101], ["Fe", "2i", 0.2652, 0.7908, 0.6373], ["B", "2i", 0.3038, 0.3204, 0.6454], ["B", "2i", 0.3349, 0.8748, 0.1692], ["O", "2i", 0.2139, 0.0866, 0.1792], ["O", "2i", 0.2355, 0.2728, 0.4994], ["O", "2i", 0.2556, 0.5255, 0.7387], ["O", "2i", 0.262, 0.6904, 0.0571], ["O", "2i", 0.4408, 0.1419, 0.7032]], "relaxed_in": "r²SCAN+U (U = 2.5 eV on Fe)", "starting_structure": "a calculated one from the Materials Project", "slab": {"atoms": 216, "thickness_A": 16.1, "surface_cell": {"a": 11.68, "b": 12.27, "gamma": 108.1}}}, "ground_state": {"method": "r²SCAN+U", "program": "dft", "energy_above_hull_meV_per_atom": 8, "magnetic_order": "antiferromagnetic"}, "notes_on_the_results": {"notes": ["In HSE06 the crystal and the slab may have their open shells in different states, so its band edges are less sure.", "In the slab's middle, the orbitals that have a U started from the crystal's own filling. Near its faces they went on from a thinner slab's, which had started from that too. The free atoms were slightly shaken. Some or all of the outer Fe ions ended in another filling than the crystal's. The outer ions' other fillings weren't searched, and one may lie lower.", "The remaining notes are on the crystal's structure and ground state.", "The lowest calculated mixture of competing phases rests on the fitted energy of Fe, with which that metal's compounds are usually off by 0.1 eV for each of its atoms, and seldom by over 0.3. Alloys and other metal-rich compounds of Fe are left out in r²SCAN+U, and one of them might lower the mixture."]}, "run_times": {"this_property": ["The learned potential PET-OMat, first guess at the structure, which DFT may not use (36 atoms): 11 s on 4 vCPUs (Intel Xeon).", "The learned potential PET-OMat, screening and relaxations of candidate slabs, 5 runs: from 14 s (at most 96 atoms) to 9.9 min (at most 200 atoms, 8 faces) on 16 vCPUs, summing to 22 min.", "r²SCAN+U relaxation in a fixed cell, 10 runs (spin-polarised): from 80 s (36 atoms, 32 k-points, 6 steps) to 16 min (216 atoms, 4 k-points, cell with vacuum, 7 steps) on 16 vCPUs (AMD EPYC), summing to 81 min.", "r²SCAN+U relaxation in a fixed cell (216 atoms, 4 k-points, spin-polarised, cell with vacuum, 7 steps): 25 min on 32 vCPUs (Intel Xeon).", "r²SCAN+U single point, 15 runs (spin-polarised): from 15 s (36 atoms, 32 k-points) to 4.8 min (216 atoms, 4 k-points, cell with vacuum) on 16 vCPUs (AMD EPYC), summing to 30 min.", "r²SCAN+U single point with band energies, 5 runs (spin-polarised): from 10 s (36 atoms, 20 k-points, bands at 1 k-point) to 14 min (216 atoms, 4 k-points, bands at 14 k-points, cell with vacuum) on 16 vCPUs (AMD EPYC), summing to 45 min.", "HSE06 single point with band energies (36 atoms, 20 k-points, bands at 3 k-points, spin-polarised): 1.7 min on 16 vCPUs (Intel Xeon 6975P-C).", "HSE06 single point, with its SCF unconverged, 4 runs (144 atoms, 2 k-points, spin-polarised, cell with vacuum): 19 to 64 min each on 32 vCPUs, summing to 2.6 h.", "HSE06 single point, with its SCF unconverged (36 atoms, 8 k-points, spin-polarised, cell with vacuum): 3.4 min on 16 vCPUs (AMD EPYC).", "HSE06 single point, 2 runs (144 atoms, 2 k-points, spin-polarised, cell with vacuum): 4.2 to 8.0 h each on 32 vCPUs.", "HSE06 single point (36 atoms, 8 k-points, spin-polarised, cell with vacuum): 55 min on 16 vCPUs (AMD EPYC).", "Together these used 548 vCPU-hours.", "These runs were for 4 cuts of its faces together."]}}